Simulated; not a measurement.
{"formula": "WRh2Cu", "space_group": "Pmmn", "property": "optical response and colour of a metal", "method": {"name": "r²SCAN", "program": "dft", "known_error": "In our tests on 21 metals, its reflectance near 633 nm missed the measured one by 4 percentage points in the median, but by 19 to 28 in copper, TiN and AuAl₂, and in an earlier test by 38 in VN."}, "notes": ["The spectrum is that of independent particles, without local fields or spin–orbit coupling. The free electrons' damping isn't calculated, but taken as 0.1 eV. The transitions between bands are smeared by 0.1 eV, and their lifetimes, which would smooth peaks and dips, are left out.", "A reflectance is a flat surface's at normal incidence, and the colour is that of its mirror reflection in daylight. They and ε are means over polarisations. The film is free-standing and has that mean ε, and the sunlight is AM1.5G. The sphere is far smaller than the wavelength, and a value for a range is a mean over photon energy. The dip is the lowest clear local minimum from 390 to 750 nm, and its place is only rough.", "r²SCAN puts the filled d bands of Cu too high, so any transitions from them begin too low, in a true metal by some tenths of an eV.", "The lowest plasmon is taken as the first energy at which ε₁ rises through zero with an ε₂ under 2, or under 5 if that zero is sharp. The strongest peak of energy loss can lie far higher. Over 8 eV ε₁ often grazes zero, so the plasmon can be many eV wide, and another zero could have counted. Its energy hasn't been tested against measurement."], "values": {"unscreened_plasma_energy_of_free_electrons_eV": 4.43, "least_unscreened_plasma_energy_over_polarisations_eV": 3.22, "polarisation_of_plasmon_and_onset": "along a", "lowest_plasmon_eV": 20.99, "interband_onset_eV": null, "reflectance_percent": {"450 nm": 60, "550 nm": 58, "633 nm": 60, "650 nm": 59}, "permittivity_at_633_nm": {"ε1": 9.4, "ε2": 36}, "dip_in_reflectance": {"wavelength_nm": 740, "reflectance_percent": 57}, "interband_ε2": {"0.5 eV": 64, "0.75 eV": 63, "1 eV": 37, "1.25 eV": 37, "1.5 eV": 31, "2 eV": 35, "3 eV": 29, "5 eV": 10}, "colour_CIELAB": {"L*": 81, "a*": 2, "b*": -1, "C*": 2}, "sunlight_absorbed_by_an_opaque_piece_percent": 39, "daylight_through_a_10_nm_film_percent": 13, "width_of_hyperbolic_range_eV": 0.0, "absorption_of_a_small_sphere_in_water_um2_per_um3": {"400 to 700 nm": 7.8, "700 to 1350 nm": 3.6}, "mean_interband_ε2_from_800_to_2500_nm": 46}, "structure": {"origin_choice": 2, "cell": {"a": 4.337, "b": 5.457, "c": 4.601}, "sites": [["W", "2a", 0.25, 0.25, 0.1652], ["Rh", "4e", 0.25, 0.0023, 0.6833], ["Cu", "2b", 0.25, 0.75, 0.177]], "relaxed_in": "r²SCAN", "starting_structure": "a calculated one from the Alexandria database"}, "ground_state": {"method": "r²SCAN", "program": "dft", "energy_above_hull_meV_per_atom": 40, "magnetic_order": "none"}, "notes_on_the_results": {"notes": ["The free electrons' plasma energy is 4.43 eV (5.1 along a, 4.7 along b and 3.2 along c). The plasmon is given for light polarised along a, where the crystal conducts best. That polarisation's ε₁ first rises through zero at 1.59 eV, but with an ε₂ of 29 that is too damped to count as a plasmon. The lowest zero that is sharp, or has little loss, is the plasmon at 20.99 eV.", "Up to 8 eV, the mean ε₂ of the transitions between bands has a local peak of 72 at 0.6 eV. For light polarised along a, the ε₂ of the transitions between bands is already over 1 at 0.3 eV, the lowest energy that is looked at, so no onset is given. A clear window, in which it stays under 1 just above the plasmon, is looked for only where the plasmon lies under 5 eV.", "At 633 nm, depending on the polarisation, it reflects 59% along a, 57% along b and 63% along c, a contrast of 6 points.", "The absorption of a small sphere of it in water has no strong, clear peak between 0.5 and 5 eV, but rises to 44 μm² per μm³ by 5 eV. The sphere's plasmon needs ε₁ near −3.5 and a small ε₂.", "From 0.32 eV to 1.58 eV, ε₁ is negative for one polarisation and positive for another, and that is the widest of several such stretches. But to count as hyperbolic it has to be larger in size than ε₂ in both, and no such range is 0.05 eV wide. Within that stretch it comes nearest at 0.46 eV, where ε is −27 + 108i along a, −45 + 54i along b and 45 + 70i along c."]}, "run_times": {"this_property": ["r²SCAN single point with independent-particle optics (8 atoms, 560 k-points, 280-point k-mesh for the optics, 133 bands, k·p interpolation between the k-points): 1.7 min on 4 vCPUs (AMD EPYC)."]}}